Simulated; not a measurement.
{"formula": "BaSnS2", "space_group": "P2_1/c", "property": "the gap in a hybrid whose exact exchange follows the crystal's screening at every distance", "method": {"name": "a range-separated dielectric-dependent hybrid, starting from the crystal as relaxed in r²SCAN+rVV10", "program": "dft", "run_in": "DD-RSH-CAM with spin–orbit coupling", "in_general": "DD-RSH-CAM (Chen et al., 2018, Phys. Rev. Materials 2, 073803) has full exact exchange at short range, and at long range a share 1/ε∞, by r²SCAN. Elements beyond Ni bring spin–orbit coupling, except beside some lanthanides. Zero-point motion is omitted. On 37 semiconductors without O or Cu, at measured cells, its mean error was 0.16 eV, and plain HSE06's 0.22. Many oxides' gaps are 0.5 to 1 eV too wide. The DFT code gives the permittivity, the screening and the levels. Our own scripts fit the range, and find the band edges, taking levels between the k-mesh's points from a like hybrid of shorter range."}, "structure": {"cell": {"a": 6.102, "b": 12.155, "c": 6.262, "beta": 97.26}, "sites": [["Ba", "4e", 0.063, 0.1188, 0.2594], ["Sn", "4e", 0.4527, 0.6317, 0.6979], ["S", "4e", 0.1311, 0.125, 0.7669], ["S", "4e", 0.4221, 0.6605, 0.1061]], "relaxed_in": "r²SCAN+rVV10", "starting_structure": "a measured one from the Crystallography Open Database"}, "values": {"band_gap_by_DD-RSH-CAM_in_eV": 2.63, "excess_of_the_least_direct_gap_over_the_band_gap_by_DD-RSH-CAM_in_eV": 0.18, "electronic_permittivity_by_r²SCAN": 6.47, "inverse_range_of_the_screening_in_Å⁻¹": 1.21}, "notes_on_the_results": {"notes": ["The DFT code calculated the crystal as relaxed in r²SCAN+rVV10, with no atom moved, and made its orbitals self-consistent in the dielectric-dependent hybrid DD-RSH-CAM. Here its share of exact exchange falls from 100% at short range to 15.5% at long range, and the rest is PBE's. The share is half way down when two electrons are 0.39 Å apart.", "The share at long range is the inverse of the electronic permittivity, which by perturbation theory in r²SCAN is 6.47, the mean of the principal values 6.19, 6.45 and 6.77.", "The inverse range, μ = 1.21 Å⁻¹, is fitted to the screening, as calculated at 1924 wavevectors in the random-phase approximation on r²SCAN's bands.", "Band gap in DD-RSH-CAM, with spin–orbit coupling: 2.63 eV, indirect, from a point near k = (0.46, 0, −0.36) to the zone-boundary point k = (0.5, 0, 0). The least direct gap is 2.81 eV, at a point near k = (0.46, 0, −0.36). Without the coupling the band gap is 2.64 eV. The change that the coupling makes was found on a coarser k-mesh. Here k is in the reciprocal axes of the conventional cell."]}, "run_times": {"this_calculation": ["r²SCAN DFPT permittivity and Born charges with their ground state (16 atoms, 40 k-points, further k-points of its own for the field's response): 41 s on 16 vCPUs (AMD EPYC).", "RPA@r²SCAN dielectric matrix at one q-point with its ground state (16 atoms, 2 k-points, 1,922 empty bands, 150 eV screening cutoff): 42 s on 16 vCPUs (AMD EPYC).", "DD-RSH-CAM single point, 2 runs (16 atoms): 35 s (8 k-points) and 82 s (20 k-points) on 16 vCPUs (AMD EPYC).", "DD-RSH-CAM's screened stand-in single point with band energies, 2 runs (16 atoms): 85 s (8 k-points, bands at 5 k-points) and 3.0 min (20 k-points, bands at 7 k-points) on 16 vCPUs (AMD EPYC).", "r²SCAN+SOC single point with band energies (16 atoms, 16 k-points, with a search for the band edges over many further k-points): 18 s on 16 vCPUs (AMD EPYC).", "DD-RSH-CAM+SOC single point (16 atoms, 8 k-points): 5.0 min on 16 vCPUs (AMD EPYC).", "DD-RSH-CAM's screened stand-in+SOC single point with band energies (16 atoms, 8 k-points, bands at 1 k-point): 3.0 min on 32 vCPUs (AMD EPYC).", "Together these used 5.1 vCPU-hours."]}}